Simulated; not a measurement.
{"formula": "BSb", "space_group": "F-43m", "property": "an insulator's band gap by Slater's half-occupation idea, a semilocal stand-in for GW", "method": {"name": "the DFT-1/2 method, starting from the crystal as relaxed in r²SCAN", "program": "VASP 6.6.1; Quantum ESPRESSO 7.5 for the free atoms' tabulated potentials", "run_in": "PBEsol-1/2", "in_general": "Ferreira, Marques and Teles's method (2008) adds to PBEsol the change in an atom's potential on losing half an electron, cut off to give the widest gap. It is self-consistent, without spin–orbit coupling. Against Tran and Blaha's measured gaps (2017), ours average 0.3 eV too wide for 32 semiconductors (at worst 1.0), and too narrow for five wide-gap oxides (0.5), seven wide-gap halides (1.0), and copper(I) oxide and halides (0.9). Quantum ESPRESSO's atomic code gives that change in the potential, and VASP the levels. Our own scripts trim the change, add it to the PAW data, choose the shells and radii, and find the band edges.", "caveats": ["Its base functional and its rule for d shells were kept here partly because the alternatives overshot measured gaps further, and this crystal may have been among those compared."]}, "values": {"band_gap_in_PBEsol-1/2_in_eV": 1.5, "excess_of_the_least_direct_gap_over_the_band_gap_in_PBEsol-1/2_in_eV": 1.46}, "structure": {"cell": {"a": 5.248}, "sites": [["B", "4a", 0, 0, 0], ["Sb", "4c", 0.25, 0.25, 0.25]], "relaxed_in": "r²SCAN", "starting_structure": "a calculated one from the Materials Project"}, "notes_on_the_results": {"notes": ["Band gap in PBEsol-1/2, by VASP, on the structure that r²SCAN gave: 1.50 eV, indirect, from Γ to a point near k = (0.82, 0, 0). The least direct gap is 2.95 eV, at Γ. Here k is in the reciprocal axes of the conventional cell.", "In plain PBEsol, the valence top's projection on the atoms' orbitals is 52% B p, 35% Sb p and 12% Sb d. A quarter of an electron was taken from each of B 2p and Sb 5p, since their atoms are bonded to corrected atoms and share the hole with them.", "The radii were scanned on a coarser k-mesh, where plain PBEsol gives a gap of 0.67 eV. Each shell was scanned with the other kept shells corrected. With B 2p's potential cut off at 1.65, 1.93 and 2.26 Å, the gap is 1.43, 1.49 and 1.42 eV, against 1.00 without it, so 1.91 Å was taken, at the peak of a curve through those. With Sb 5p's potential cut off at 1.60, 1.87 and 2.18 Å, the gap is 1.44, 1.49 and 1.43 eV, against 1.22 without it, so 1.86 Å was taken, at the peak of a curve through those.", "With the correction, the projection is 50% B p, 37% Sb p and 12% Sb d at the valence top, and 28% Sb d, 26% B s and 26% Sb p at the conduction bottom.", "Band gap in r²SCAN itself, by our DFT code in the ground state: 0.86 eV, indirect, from Γ to X."]}, "run_times": {"this_calculation": ["VASP, PBEsol-1/2 ground state and band-edge search, with the coarser runs that choose the correction (2 atoms, 8×8×8 k-mesh): 79 s on 16 vCPUs (AMD EPYC)."]}}